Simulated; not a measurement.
{"formula": "V3InC", "space_group": "Cmcm", "property": "electric field gradients and quadrupole couplings", "method": {"name": "r²SCAN", "program": "dft", "known_error": "In our tests on 74 crystals, none a known magnet or with a U, 83 quadrupole couplings lay typically 10% from the measured ones, but small ones can be far off, and in four salts with nearly degenerate d orbitals Fe's Mössbauer splittings were mostly 1.6 to 3 times too large."}, "notes": ["The gradients are for atoms at rest. Vzz is the tensor's principal value of largest size. A coupling is the size of eQVzz/h, for the isotope's tabulated quadrupole moment Q (Stone, IAEA, INDC(NDS)-0833, 2021). A site's number counts its element's sites in the structure's order.", "Spin–orbit coupling is left out, which can move the gradients at and beside In. In our tests it moved some heavy elements' by next to nothing, and Bi's in Bi₂Se₃ by over half.", "The gradients are those of the magnetic state, whose order, uneven filling of the orbitals or slight distortion can give a site a gradient or an asymmetry that the structure's symmetry forbids. Where it makes a site's atoms differ, the largest is given. An NQR line leaves out the hyperfine field of that order, which would split it.", "The remaining notes are on the crystal's structure and ground state.", "r²SCAN can give a metal moments that are too large, or that the real one lacks, and can choose the wrong order."], "caution": "Some of these results are doubtful; see the notes after them.", "structure": {"cell": {"a": 3.009, "b": 11.046, "c": 8.23}, "sites": [["V", "4c", 0, 0.0198, 0.25], ["V", "8f", 0, 0.3868, 0.0375], ["In", "4c", 0, 0.741, 0.25], ["C", "4a", 0, 0, 0]], "relaxed_in": "r²SCAN", "starting_structure": "a guess, made by putting other elements into a known structure and scaling its cell"}, "values": {"sites": {"V1": {"Vzz_1e21_V_per_m2": -7.77, "asymmetry": 0.97, "isotope": "51V", "quadrupole_coupling_size_MHz": 9.77, "highest_NQR_line_MHz": 1.88}, "V2": {"Vzz_1e21_V_per_m2": 4.17, "asymmetry": 0.39, "isotope": "51V", "quadrupole_coupling_size_MHz": 5.24, "highest_NQR_line_MHz": 1.11}, "In": {"Vzz_1e21_V_per_m2": 14.7, "asymmetry": 0.27, "Vzz_axis": "along a (towards a neighbouring In)", "isotope": "115In", "quadrupole_coupling_size_MHz": 274, "highest_NQR_line_MHz": 45.3}, "C": {"Vzz_1e21_V_per_m2": 0.61, "asymmetry": 0.21}}}, "ground_state": {"method": "r²SCAN", "program": "dft", "energy_above_hull_meV_per_atom": 94, "magnetic_order": "antiferromagnetic"}, "notes_on_the_results": {"notes": ["By Löwdin's projections, In's p orbital along the axis of Vzz holds 0.75 electrons, and the two across it 0.98 each on average. These counts move charge from anions to cations, so they compare only between sites with like neighbours, and to about 0.03 electron. In our tests such counts followed large changes of a gradient, but not always those of about 10%.", "At V1, V2 and C, a coarser mesh of k-points may change the gradient by up to a quarter, or by 0.04 × 10²¹ V/m² where it is small.", "Where the asymmetry is near 1, Vzz's sign and axis say little."]}, "run_times": {"this_property": ["r²SCAN single point with electric field gradients, 2 runs (20 atoms, spin-polarised): 1.8 min (360 k-points) and 3.1 min (660 k-points) on 16 vCPUs (AMD EPYC).", "r²SCAN single point (20 atoms, 324 k-points, spin-polarised): 2.2 min on 16 vCPUs (AMD EPYC).", "Together these used 1.9 vCPU-hours."]}}